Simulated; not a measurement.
{"formula": "Co6Ga5Al", "space_group": "Cmmm", "property": "altermagnetism and spin splitting", "method": {"name": "r²SCAN", "program": "dft", "known_error": "Its classing of a given order agreed with a second analysis for all 137 antiferromagnets in our tests, so it is as sure as the calculated order and structure."}, "notes": ["The remaining notes are on the crystal's structure and ground state.", "r²SCAN can give a metal moments that are too large, or that the real one lacks, and can choose the wrong order."], "structure": {"cell": {"a": 4.069, "b": 12.202, "c": 5.602}, "sites": [["Co", "4k", 0, 0, 0.2484], ["Co", "8n", 0, 0.333, 0.2501], ["Ga", "2b", 0.5, 0, 0], ["Ga", "4i", 0, 0.1666, 0], ["Ga", "4j", 0, 0.1648, 0.5], ["Al", "2c", 0.5, 0, 0.5]], "relaxed_in": "r²SCAN", "starting_structure": "a calculated one from the Alexandria database"}, "values": {"is_altermagnet": false, "largest_spin_moment_within_a_sphere_μB": 0.7}, "ground_state": {"method": "r²SCAN", "program": "dft", "energy_above_hull_meV_per_atom": 0, "magnetic_order": "antiferromagnetic"}, "notes_on_the_results": {"notes": ["In the calculated order, spins are opposed in all of the Co1–Co1 pairs at 2.78 Å and in all of the Co2–Co2 pairs at 2.80 Å. An element's sites are numbered as they come in the structure. The real crystal's pattern can be another.", "It isn't an altermagnet, since an inversion takes one spin's atoms to the other's, which makes the two spins' bands the same at every k-point. None of the orders that were searched is one."]}}